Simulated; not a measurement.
{"title": "Selective deposition: Ru(tmm)(CO)₃ [tricarbonyl(trimethylenemethane)ruthenium] on a layer of the inhibitor hexyne [3-hexyne] on amorphous TiO₂ with 4.1 OH per nm²", "layer": {"each_molecule_binds_by": "hexyne + H* → C₆H₁₁*", "molecules_in_the_full_cell": 4, "molecules_per_nm2": 2.7, "note": "The layer is taken as given here, whether or not it would form and last at a process's temperature."}, "notation": "A star marks what is bound to the surface, and an inhibitor's group is written as its formula in square brackets.", "series": [{"series": "Selective deposition: Ru(tmm)(CO)₃ [tricarbonyl(trimethylenemethane)ruthenium] on a layer of hexyne [3-hexyne] on each surface", "what_changes": "the surface"}, {"series": "Selective deposition: each precursor on a layer of hexyne [3-hexyne] on amorphous TiO₂ with 4.1 OH per nm²", "what_changes": "the precursor"}, {"series": "Selective deposition: Ru(tmm)(CO)₃ [tricarbonyl(trimethylenemethane)ruthenium] on a layer of each inhibitor on amorphous TiO₂ with 4.1 OH per nm²", "what_changes": "the inhibitor"}], "method": {"slab": "The slab is a free film of fixed area, which a learned potential quenched from the melt and r²SCAN+rVV10 relaxed. Its lower part is held, and its back is bare. r²SCAN+rVV10 chose the places of three split water molecules on top, and found none of the potential's annealed forms lower. Learned potentials proposed the layer's packing. For this record DFT relaxed all but the 47 held atoms of the slab's 181 (Ti₃₆C₂₄H₄₆O₇₅), in a periodic cell of 13.00 by 13.00 Å at 120° (1.46 nm²) that is 32.5 Å high. Those atoms and that height are the full layer's.", "dft": "Plane-wave PAW DFT, with a cutoff of 540 eV (around which the plane waves fade out), the Γ point alone, Gaussian smearing of 0.01 eV and a dipole correction. Each gas is one molecule in a box, at the same cutoff. Structures were converged on r²SCAN+rVV10's own forces, to 0.05 eV/Å, or at worst 0.1, unless a doubt says otherwise, by our optimiser, in which a learned potential only chooses the next point. Each energy is then a single point with a search for lower electronic states, magnetic ones included. The values in HSE06-D3(BJ), optB88-vdW, rev-vdW-DF2 and ωB97M-V are such single points on r²SCAN+rVV10's structures, and not those methods' own minima or saddles.", "search": "The structures were proposed by the potential PET-MAD (PET-MAD-S 1.6, learned from r²SCAN without spin), with D3(BJ) added. For binding, the whole precursor was dropped on the layer from up to 30 starts, and the lowest were briefly annealed with the layer. A reaction's own start counts as bound too, unless the potential's way in to it has a hump that would hinder it. A lower start behind such a hump is noted, or listed as a reaction if it binds by over 1.8 eV. Each search's energies count from the lowest, in DFT, of a few forms of the layer alone, among them any lower one that it had itself made. These reactions were searched, unless a note says otherwise: the sort that is fastest on the clean face and up to two others, at the roomiest places that the layer leaves, and the likeliest of a few sorts of attack on the inhibitor. For each, the precursor was lowered into the layer from up to 30 starts, held with its bonds half made, and annealed. The lowest structures were climbed to saddles, or scanned along those bonds. Where the top was low, the precursor was also drawn back out by stages, to look for a higher point on its way in. DFT then converged the best path's top and its products, but didn't follow the path between them. A saddle has a negative curvature in DFT along the reacting bonds, and may have soft unstable motions besides. Where none was reached, the top is a structure that springs held, without the springs' energy, which can lie above or below the true saddle. Where the way in has a top too, the values are for the one whose free energy at 500 K is estimated to be higher, and each rate takes whichever is higher by its own method and temperature. A second learned potential also annealed some of the best structures, and its structure is used where DFT found that clearly lower. A lower pose or path, or another reaction altogether, may exist.", "warnings": "The optimiser's points go through the program's interface for dynamics, which can warn of a trajectory's energy whenever the search jumps to an unrelated structure. A real change of electronic state at a given structure shows against its single point, and is then listed as a doubt.", "states": "All of these are r²SCAN+rVV10's, unless a key names another method. An atom's number is its place in the cell, and a bonded neighbour is any atom within about 1.3 times the sum of the covalent radii, which at a saddle can be a mere contact. Energies count from the surface before the step, with any arriving gas far away. A slab's gap and edges are those of the whole thin slab at its k-points, surface states and underside included, so they aren't the material's own. The dipole is the whole cell's, and is positive where its positive end is on top. The room above a site is the mean distance to the inhibitors' nearest heavy atom from points 1.5, 3 and 4.5 Å above it, each counted up to 6 Å. Positions are those of the precursor and the atoms that hold it, with the vacuum along +z.", "rates": "Rates are by transition-state theory, from each named method's energies on r²SCAN+rVV10's structures, with a value for each temperature. The spread is the range of the methods' logarithms. rev-vdW-DF2 and optB88-vdW are close kin, so their agreement shows little. Gases are ideal, with their translation, rigid rotation, symmetry number and spin. Calculated vibrations are r²SCAN+rVV10's harmonic ones, of the whole molecule and of the surface's light atoms that it engages. A small imaginary one counts as real, and any under 50 cm⁻¹ is raised to that. Estimated vibrations come from a rule of ours, which turns a gas's rigid motions into soft vibrations and is fitted to calculated ones, so their prefactors are only typical ones. On 919 calculated states, most of them outside that fit, it misses the free energy's thermal part by 12% on average (about 13-fold in a rate at 280 °C), and by far more with bulky ligands, so it's shifted to match a like calculated state where there is one. For a bulky precursor that is bonded or reacting on an insulator's layer, that shift instead comes from fits of ours to how tightly its structure is held, made on about 4,000 calculated states. With each face left out in turn, they miss those states' thermal part by 5% on average (about threefold in a rate at 250 °C). They're less sure in the most crowded states, and at a top that is no saddle. Every site is taken to cover 0.2 nm², to match the calculated one, to ignore its neighbours and to trap each molecule that strikes it while it's empty. Desorption follows from that by detailed balance. “At once” marks a constant over kT/h, about 10¹³ s⁻¹, where this theory fails and no spread is given. A reaction's rate is how fast an unreacted site is converted for good, if that were its only reaction. A product can fall back until its by-product leaves, or until a further step uses it up, which is assumed to take a second. Only the time that a site spends unreacted is counted, so a rate can exceed that step's. The rate includes the wait for a molecule, so it can't exceed the collisions, and methods that all reach that limit may still differ on the barrier. Tunnelling, other conformers and a weakly bound molecule's free gliding are left out, so the spread isn't the whole error. These are single steps on an ideal face, and not rates of growth."}, "known_errors": ["This method's transition states missed our check against measurements: r²SCAN+rVV10 put 18 of 19, mostly of small molecules on silicon and metals, lower against the gas than experiments do, and was off by 0.38 eV on average (76% of their mean size, or 3.7 decades in a rate at 250 °C), and rev-vdW-DF2 by 0.30 eV (59%). A second check judged r²SCAN+rVV10's mean errors by pass marks that we fixed beforehand. Its measurements are mostly of small molecules, and its desorptions mostly of weakly bound ones, near 200 K. The 55 free-energy barriers to desorption from metals were 22% off, mostly too high, which passes, but is no better than guessing one value for all (rev-vdW-DF2 was 30% off, mostly too low, and misses). Without Au and Ag r²SCAN+rVV10's error is 32%, which would miss. The 31 on bare oxides and graphite were 18% off, which passes (rev-vdW-DF2 was 29% off, and misses). The 20 prefactors of desorption were 1.5 decades off, mostly too high, which only just passes, but is no better than guessing one value for all. The 16 free-energy barriers to a first reaction on metals were 26% off, mostly too low, which misses (rev-vdW-DF2 was 26% off, mostly too low, and misses). The 14 free-energy barriers to a layer's decomposition on metals were 51% off, mostly too high, which misses, and is no better than guessing one value for all (rev-vdW-DF2 was 50% off, and misses). The worst was four times too high, in a perfect layer that left its fragments no free site, and 3 more layers gave no value. The 10 chances that a precursor reacts at a collision were 4.2 decades off, too high in 8, which misses, and is no better than guessing one value for all (rev-vdW-DF2 was 4.0 decades off, too high in 8, and misses). About half of those references are our estimates from the dose that saturates a face, whereas the calculation is for its best site. The 12 chances that H₂ or CH₄ reacts at a collision with a metal were 1.6 decades off, too high in 12, which passes (rev-vdW-DF2 was 1.0 decades off, too high in 10, and passes). The 43 full layers' densities were 27% off, which misses. On metals the outcome was right for 42 of 43 molecules that react on heating, and 18 of 27 that leave whole, which misses. Another 5 of its slowest cases hadn't ended. No rate was checked for a precursor of Mo, Ru or Hf, on a native oxide, or for any precursor on a layer.", "The layer is one packing in a small periodic cell, on an ideal slab, and a missing molecule repeats in every cell. A real layer has a range of gaps, and boundaries and dirt, and can spread aside to make room. A co-reactant can also change it, as by hydrolysing a silane's remaining ligands. So these numbers don't say whether a real film grows. No barrier in a layer has been checked against a measurement.", "Forty cases on layers were searched again, from another seed and with twice the effort. In r²SCAN+rVV10, 76 bound states moved by 0.06 eV on average (5% of the binding), and three were lower by 0.2 to 0.9 eV. 126 reactions' tops moved by 0.15 eV (13% of their mean distance from the gas's level): 12 were lower by 0.2 to 1.3 eV, and 14 higher by 0.2 to 1.0. So the fastest rate at 250 °C moved over a hundredfold on 17 of 75 faces. Both searches share their potentials and their rules for sites, and can miss the same path.", "Outside the rates, energies are electronic ones, extrapolated to no smearing, with no zero-point, thermal or entropy terms and no spin–orbit coupling. They hold for this slab and coverage, and the slab's size wasn't varied for this case.", "These are calculated steps on ideal slabs, and no forecast of whether or where a film grows, even where the methods agree. A rule that we built on such steps called 22 of 50 published cases of selective deposition rightly (44%), where always saying “no selectivity” gets 25."], "on_the_full_layer": {"the_layer_alone": {"room_above_the_roomiest_site_Å": 3.0, "gap_eV": {"r²SCAN+rVV10": 1.36, "HSE06-D3(BJ)": 2.24}, "band_edges_from_the_vacuum_eV": {"r²SCAN+rVV10": {"highest_filled": -5.01, "lowest_empty": -3.65}, "HSE06-D3(BJ)": {"highest_filled": -5.49, "lowest_empty": -3.25}}, "dipole_e_Å": 1.08}, "binding": {"value": {"quantity": "adsorption energy of the whole precursor, which is negative where it binds", "eV": {"r²SCAN+rVV10": -0.49, "HSE06-D3(BJ)": -0.51, "optB88-vdW": -0.66, "rev-vdW-DF2": -0.39}, "agreement": "The slab's 4 methods with dispersion agree on the sign, and span 0.27 eV, or 55% of r²SCAN+rVV10's value."}, "held_by": "no bond or hydrogen bond, going by distances", "shortest_distances_Å": {"its C to an inhibitor's H": 2.69}, "height_of_its_Ru_above_the_undisturbed_layer's_highest_heavy_atom_Å": 1.6, "bader_charge_of_the_bound_molecule_e": -0.01}, "reactions": [{"sort": "addition of the face's O–H to its tmm ligand and its Ru", "equation": "O–H* + Ru(tmm)(CO)₃ → O–Ru(CO)₃(tmm·H)*"}, {"sort": "loss of its CO to the gas", "equation": "Ru(tmm)(CO)₃ → Ru(tmm)(CO)₂* + CO", "outcome": "Its products lie above any top that was found, so it rises to them.", "values": [{"quantity": "reaction energy with all the products on the surface, from the layer and the gas apart", "eV": {"r²SCAN+rVV10": 1.73, "HSE06-D3(BJ)": 1.71, "optB88-vdW": 1.53, "rev-vdW-DF2": 1.95}, "agreement": "The slab's 4 methods with dispersion agree on the sign, and span 0.42 eV, or 24% of r²SCAN+rVV10's value."}, {"quantity": "reaction energy with its last product in the gas, from the layer and the gas apart", "eV": {"r²SCAN+rVV10": 2.0, "HSE06-D3(BJ)": 1.97, "optB88-vdW": 1.86, "rev-vdW-DF2": 2.16}, "agreement": "The slab's 4 methods with dispersion agree on the sign, and span 0.30 eV, or 15% of r²SCAN+rVV10's value."}], "states": [{"state": "the products on the surface", "energy_eV": 1.73, "lengths_Å": {"Ru182–O92": 2.33, "Ru182–C195": 4.63}, "height_of_its_Ru_above_the_undisturbed_layer's_highest_heavy_atom_Å": -2.7, "other_changes_among_the_surface's_own_bonds": "Ti49–C169 parted", "bonded_neighbours_Å": {"O92": "Ti82 1.83, Ti94 1.92, Ru182 2.33", "Ru182": "C193 1.85, C197 1.89, C184 2.04, C185 2.14, C183 2.22, C186 2.27, O92 2.33", "C195": "O196 1.13"}, "bader_charges_e": {"O92": -1.16, "Ru182": 0.91, "C195": 1.21}, "gap_eV": {"r²SCAN+rVV10": 1.11, "HSE06-D3(BJ)": 1.94}, "dipole_e_Å": 0.75}, {"state": "the surface without what leaves", "energy_eV": 2.0, "lengths_Å": {"Ru182–O92": 2.31}, "height_of_its_Ru_above_the_undisturbed_layer's_highest_heavy_atom_Å": -2.7, "other_changes_among_the_surface's_own_bonds": "Ti49–C169 parted", "bonded_neighbours_Å": {"O92": "Ti82 1.83, Ti94 1.92, Ru182 2.31", "Ru182": "C193 1.85, C197 1.89, C184 2.05, C185 2.14, C183 2.22, C186 2.27, O92 2.31"}, "bader_charges_e": {"O92": -1.16, "Ru182": 0.91}, "gap_eV": {"r²SCAN+rVV10": 1.1, "HSE06-D3(BJ)": 1.91}, "dipole_e_Å": 0.78}], "positions_Å": {"the products on the surface": "Ti82 7.55 4.15 15.04; O92 5.91 4.47 15.77; Ti94 4.80 4.91 14.25; Ru182 5.25 3.23 17.62; C183 4.11 1.81 16.34; C184 3.39 2.41 17.41; C185 3.86 2.02 18.72; C186 3.07 3.80 17.33; H187 3.93 2.16 15.33; H188 4.46 0.80 16.44; H189 3.43 2.51 19.59; H190 4.19 1.00 18.88; H191 2.60 4.25 18.19; H192 2.82 4.23 16.37; C193 6.52 1.93 17.97; O194 7.08 0.98 18.31; C195 9.17 5.56 18.34; O196 10.26 5.26 18.37; C197 5.85 4.26 19.09; O198 6.19 4.69 20.10"}}], "not_searched": ["No attack on the inhibitor was searched, since none of the usual sorts suits it and this precursor."], "rates": {"celsius": [150, 250, 350], "gas_pressure_Pa": 10, "log10_collisions_with_a_site_per_second": [4.2, 4.2, 4.1], "the_whole_molecule": {"vibrations": "estimated", "entropy_of_adsorption_J_per_mol_K_at_250_C_and_1_bar": -184, "desorption": {"log10_rate_constant_per_second": {"r²SCAN+rVV10": ["at once", "at once", "at once"], "rev-vdW-DF2": ["at once", "at once", "at once"], "optB88-vdW": [11.1, 12.3, "at once"], "HSE06-D3(BJ)": [12.8, "at once", "at once"]}}, "log10_share_of_sites_taken_if_it_did_not_react": {"r²SCAN+rVV10": [-8.8, -9.8, -10.4], "rev-vdW-DF2": [-10.0, -10.7, -11.2], "optB88-vdW": [-6.9, -8.2, -9.0], "HSE06-D3(BJ)": [-8.6, -9.6, -10.2], "spread": [3.1, 2.5, 2.2]}}, "reactions": [{"equation": "O–H* + Ru(tmm)(CO)₃ → O–Ru(CO)₃(tmm·H)*"}, {"equation": "Ru(tmm)(CO)₃ → Ru(tmm)(CO)₂* + CO", "note": "Its energy rises all the way to its products, with no transition state.", "vibrations": "estimated", "desorption_of_its_by_product": {"log10_rate_constant_per_second": {"r²SCAN+rVV10": ["at once", "at once", "at once"], "rev-vdW-DF2": ["at once", "at once", "at once"], "optB88-vdW": [12.5, 13.0, "at once"], "HSE06-D3(BJ)": ["at once", "at once", "at once"]}}, "log10_chance_that_a_colliding_molecule_reacts_before_it_leaves": {"r²SCAN+rVV10": [-27.1, -22.8, -19.8], "rev-vdW-DF2": [-29.6, -24.8, -21.5], "optB88-vdW": [-25.1, -21.0, -18.3], "HSE06-D3(BJ)": [-26.8, -22.5, -19.6], "spread": [4.5, 3.8, 3.2]}, "log10_rate_per_site_per_second_if_it_were_the_only_reaction": {"r²SCAN+rVV10": [-22.9, -18.6, -15.7], "rev-vdW-DF2": [-25.3, -20.6, -17.4], "optB88-vdW": [-20.9, -16.8, -14.1], "HSE06-D3(BJ)": [-22.6, -18.4, -15.5], "spread": [4.4, 3.8, 3.3]}}]}}, "on_the_layer_with_one_molecule_missing": {"the_layer_alone": {"room_above_the_roomiest_site_Å": 4.0, "gap_eV": {"r²SCAN+rVV10": 1.26, "HSE06-D3(BJ)": 2.14}, "band_edges_from_the_vacuum_eV": {"r²SCAN+rVV10": {"highest_filled": -5.28, "lowest_empty": -4.03}, "HSE06-D3(BJ)": {"highest_filled": -5.77, "lowest_empty": -3.64}}, "dipole_e_Å": 0.76}, "binding": {"value": {"quantity": "adsorption energy of the whole precursor, which is negative where it binds", "eV": {"r²SCAN+rVV10": -0.72, "HSE06-D3(BJ)": -0.74, "optB88-vdW": -0.9, "rev-vdW-DF2": -0.57, "ωB97M-V": -0.78}, "agreement": "The slab's 5 methods with dispersion agree on the sign, and span 0.33 eV, or 46% of r²SCAN+rVV10's value."}, "held_by": "no bond or hydrogen bond, going by distances", "shortest_distances_Å": {"its H to the face's Ti": 3.23}, "height_of_its_Ru_above_the_undisturbed_layer's_highest_heavy_atom_Å": 0.1, "bader_charge_of_the_bound_molecule_e": -0.01}, "reactions": [{"sort": "addition of the face's O–H to its tmm ligand and its Ru", "equation": "O–H* + Ru(tmm)(CO)₃ → O–Ru(CO)₃(tmm·H)*"}, {"sort": "loss of its CO to the gas", "equation": "Ru(tmm)(CO)₃ → Ru(tmm)(CO)₂* + CO"}], "not_searched": ["No attack on the inhibitor was searched, since none of the usual sorts suits it and this precursor."], "rates": {"celsius": [150, 250, 350], "gas_pressure_Pa": 10, "log10_collisions_with_a_site_per_second": [4.2, 4.2, 4.1], "the_whole_molecule": {"vibrations": "estimated", "entropy_of_adsorption_J_per_mol_K_at_250_C_and_1_bar": -184, "desorption": {"log10_prefactor_per_second_at_250_C": 17.6, "arrhenius_activation_energy_eV_at_250_C": {"r²SCAN+rVV10": 0.6, "optB88-vdW": 0.78, "HSE06-D3(BJ)": 0.63, "ωB97M-V": 0.67}, "log10_rate_constant_per_second": {"r²SCAN+rVV10": [10.3, 11.7, 12.7], "rev-vdW-DF2": [12.0, "at once", "at once"], "optB88-vdW": [8.2, 10.0, 11.2], "HSE06-D3(BJ)": [10.1, 11.5, 12.5], "ωB97M-V": [9.6, 11.1, 12.1], "spread": [3.8, null, null]}}, "log10_share_of_sites_taken_if_it_did_not_react": {"r²SCAN+rVV10": [-6.1, -7.6, -8.5], "rev-vdW-DF2": [-7.8, -8.9, -9.7], "optB88-vdW": [-4.0, -5.8, -7.1], "HSE06-D3(BJ)": [-5.8, -7.3, -8.3], "ωB97M-V": [-5.4, -7.0, -8.0], "spread": [3.8, 3.1, 2.6]}}, "reactions": [{"equation": "O–H* + Ru(tmm)(CO)₃ → O–Ru(CO)₃(tmm·H)*"}, {"equation": "Ru(tmm)(CO)₃ → Ru(tmm)(CO)₂* + CO"}]}}, "notes_on_the_results": {"doubts": ["This is one patch of 1.5 nm² of one glass, whose sites differ from each other and from other patches'. It has a hollow about 5 Å deep. In r²SCAN+rVV10 its three water molecules gain 1.35, 1.05 and 0.44 eV in turn, so the last is too weakly bound to stay even in moist air, and the second would probably desorb in a hot, dry reactor."]}, "run_times": ["annealing of the layer with the learned potential PET-MAD and D3(BJ), 2 runs (165 to 181 atoms): 851 to 1,028 s each on 16 vCPUs (AMD EPYC).", "search for the precursor's poses on the layer with the learned potential PET-MAD and D3(BJ), 2 runs (182 to 198 atoms): 828 to 1,021 s each on 16 vCPUs (AMD EPYC).", "search for the precursor's reaction in the layer with the learned potential PET-MAD and D3(BJ), 4 runs (182 to 198 atoms): 2,352 to 3,699 s each on 16 vCPUs (AMD EPYC, Intel Xeon).", "r²SCAN+rVV10 relaxation of a molecule in the DFT code, with the learned potential PET-MAD choosing the steps, 2 runs (2 to 17 atoms): 14 to 42 s each on 8 vCPUs (AMD EPYC).", "r²SCAN+rVV10 single point of a molecule in the DFT code, with a search for lower electronic states, 2 runs (2 to 17 atoms): 18 to 45 s each on 8 vCPUs (AMD EPYC).", "r²SCAN+rVV10 relaxation, with the learned potential PET-MAD choosing the steps, 22 runs (165 to 198 atoms): 24 to 1,365 s each on 16 vCPUs (AMD EPYC, Intel Xeon).", "anneals by molecular dynamics, and relaxations with a learned potential, and not DFT, 8 runs (182 to 198 atoms): 71 to 286 s each on one shared H100.", "r²SCAN+rVV10 single point, with a search for lower electronic states, 15 runs (165 to 198 atoms): 236 to 1,045 s each on 16 vCPUs (AMD EPYC, Intel Xeon).", "r²SCAN+rVV10 search for a saddle in the DFT code, with the learned potential PET-MAD choosing the steps, 8 runs (182 to 198 atoms): 157 to 2,624 s each on 16 vCPUs (AMD EPYC, Intel Xeon).", "rev-vdW-DF2 single point, with a search for lower electronic states, 3 runs (165 to 182 atoms): 68 to 149 s each on 16 vCPUs (AMD EPYC).", "optB88-vdW single point, with a search for lower electronic states, 3 runs (165 to 182 atoms): 64 to 136 s each on 16 vCPUs (AMD EPYC, Intel Xeon).", "HSE06-D3(BJ) single point, with a search for lower electronic states, 3 runs (165 to 182 atoms): 603 to 1,270 s each on 16 vCPUs (AMD EPYC, Intel Xeon).", "rev-vdW-DF2 single point of a molecule in the DFT code, with a search for lower electronic states, 2 runs (2 to 17 atoms): 12 to 36 s each on 8 vCPUs (AMD EPYC).", "optB88-vdW single point of a molecule in the DFT code, with a search for lower electronic states, 2 runs (2 to 17 atoms): 10 to 38 s each on 8 vCPUs (AMD EPYC).", "HSE06-D3(BJ) single point of a molecule in the DFT code, with a search for lower electronic states (17 atoms): 16 s on one H200.", "HSE06-D3(BJ) single point of a molecule in the DFT code, with a search for lower electronic states (2 atoms): 11 s on 8 vCPUs (AMD EPYC).", "rev-vdW-DF2 single points on 6 structures in the DFT code, with a search for lower electronic states, 2 runs (182 to 198 atoms): 416 to 1,110 s each on 16 vCPUs (AMD EPYC, Intel Xeon).", "optB88-vdW single points on 6 structures in the DFT code, with a search for lower electronic states, 2 runs (182 to 198 atoms): 462 to 477 s each on 16 vCPUs (AMD EPYC).", "HSE06-D3(BJ) single points on 6 structures in the DFT code, with a search for lower electronic states, 2 runs (182 to 198 atoms): 5,890 to 7,843 s each on 16 vCPUs (Intel Xeon).", "a run of the DFT code that needed more memory, 2 runs (165 to 182 atoms): 4,310 to 4,531 s each on 16 vCPUs (AMD EPYC, Intel Xeon).", "ωB97M-V single point, with a search for lower electronic states (165 atoms): 884 s on 32 vCPUs (AMD EPYC).", "ωB97M-V single point of a molecule in the DFT code, with a search for lower electronic states (17 atoms): 24 s on one H200.", "ωB97M-V single point of a molecule in the DFT code, with a search for lower electronic states (2 atoms): 28 s on 8 vCPUs (AMD EPYC).", "ωB97M-V single points on 6 structures in the DFT code, with a search for lower electronic states (182 atoms): 10,690 s on 32 vCPUs (AMD EPYC).", "r²SCAN+rVV10 force constants by finite differences in the DFT code, 3 runs (165 to 182 atoms): 210 to 2,140 s each on 16 vCPUs (AMD EPYC, Intel Xeon).", "r²SCAN+rVV10 force constants by finite differences in the DFT code (17 atoms): 810 s on 8 vCPUs (AMD EPYC).", "ωB97M-V single point, with a search for lower electronic states (182 atoms): 2,303 s on 16 vCPUs (AMD EPYC)."]}